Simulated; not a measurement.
{"formula": "Cd2OSe", "space_group": "I-42d", "property": "Seebeck coefficient against doping and temperature", "of": {"carriers": "holes"}, "method": {"name": "Boltzmann equation at a constant relaxation time, on r²SCAN's bands with spin–orbit coupling", "program": "The DFT code and BoltzTraP2 26.3.1", "known_error": "In our tests on 18 doped crystals with gaps under 1 eV in r²SCAN, it missed 76 measured coefficients by 24 μV/K in the median, and nine in ten by under 100."}, "notes": ["BoltzTraP2 interpolated the bands from 106 k-points that symmetry leaves distinct, and misses further points near the edges by about 1 meV.", "The undoped values hang on the gap, and the coefficient above all on the assumption that electrons and holes have the same relaxation time. At 300 K they hold only for a perfect crystal, since a real one's defects can outnumber so few carriers.", "Each mass is that of one parabolic band with as many holes and the same conductivity or Seebeck coefficient. Those are of the holes alone, and count the undoped crystal's own among them.", "The values without an axis are for grains of all orientations side by side.", "While one sign of carrier conducts, the coefficient depends on how the relaxation time changes with energy, and not on its length. The second set of values has scattering in proportion to the density of states, which in doped crystals missed measurements by more, nearly always falling short, and sometimes had the wrong sign.", "Doping only moves the Fermi level in the static crystal's bands, which is crude at 10²¹ per cm³. Phonon drag and polarons are left out, and whether the crystal can be so doped or so heated isn't calculated.", "The remaining notes are on the crystal's structure and ground state.", "The gap of an oxide of Zn, Cd, In or tetravalent Sn in r²SCAN is often half the real one."], "caution": "Some of these results are doubtful; see the notes after them.", "values": {"net_doping_per_cm3": [1e+18, 1e+19, 1e+20, 1e+21], "seebeck_coefficient_microvolt_per_K": {"300 K": [529, 345, 174, 71], "600 K": [-176, 257, 286, 136], "900 K": [-146, -106, 282, 185]}, "seebeck_coefficient_with_scattering_by_density_of_states_microvolt_per_K": {"300 K": [-55, 232, 77, 11], "600 K": [-195, -308, -60, 39], "900 K": [-111, -147, -263, -39]}, "seebeck_coefficient_by_axis_microvolt_per_K": {"a": {"300 K": [580, 410, 228, 87], "600 K": [-207, 206, 322, 151], "900 K": [-161, -134, 279, 197]}, "c": {"300 K": [513, 324, 151, 55], "600 K": [-136, 295, 262, 122], "900 K": [-125, -66, 284, 173]}}, "conductivity_over_relaxation_time_1e18_per_ohm_m_s": {"300 K": [0.029, 0.28, 2.3, 12], "600 K": [0.29, 0.22, 1.5, 11], "900 K": [1.4, 0.95, 1.3, 9.4]}, "conductivity_over_relaxation_time_by_axis_1e18_per_ohm_m_s": {"a": {"300 K": [0.011, 0.1, 1.0, 9.2], "600 K": [0.24, 0.14, 0.9, 8.0], "900 K": [1.2, 0.82, 0.88, 6.9]}, "c": {"300 K": [0.066, 0.63, 4.7, 19], "600 K": [0.37, 0.37, 2.7, 17], "900 K": [1.7, 1.2, 2.0, 14]}}, "undoped_seebeck_coefficient_microvolt_per_K": {"300 K": -362, "600 K": -194, "900 K": -148}, "undoped_seebeck_coefficient_with_scattering_by_density_of_states_microvolt_per_K": {"300 K": -392, "600 K": -168, "900 K": -106}, "undoped_seebeck_coefficient_by_axis_microvolt_per_K": {"a": {"300 K": -417, "600 K": -213, "900 K": -160}, "c": {"300 K": -297, "600 K": -169, "900 K": -128}}, "undoped_conductivity_over_relaxation_time_1e18_per_ohm_m_s": {"300 K": 0.01, "600 K": 0.38, "900 K": 1.5}, "undoped_conductivity_over_relaxation_time_by_axis_1e18_per_ohm_m_s": {"a": {"300 K": 0.0082, "600 K": 0.33, "900 K": 1.3}, "c": {"300 K": 0.014, "600 K": 0.48, "900 K": 1.8}}, "undoped_carriers_of_each_sign_per_cm3": {"300 K": 2.5e+16, "600 K": 1.2e+18, "900 K": 6e+18}, "fermi_level_below_the_valence_band_top_eV": {"300 K": [-0.1, -0.04, 0.03, 0.14], "600 K": [-0.25, -0.16, -0.04, 0.11], "900 K": [-0.35, -0.29, -0.13, 0.07]}, "conductivity_mass_in_electron_masses": {"300 K": [0.98, 1.0, 1.2, 2.3], "600 K": [1.8, 1.8, 1.9, 2.6], "900 K": [2.5, 2.5, 2.5, 3.0]}, "seebeck_mass_in_electron_masses": {"300 K": [1.4, 1.5, 1.6, 2.4], "600 K": [2.1, 2.1, 2.2, 2.7], "900 K": [2.5, 2.5, 2.6, 2.8]}, "highest_power_factor_over_relaxation_time_1e10_W_per_m_K2_s": {"300 K": 7.1, "600 K": 20, "900 K": 32}, "doping_at_that_power_factor_per_cm3": {"300 K": 2e+20, "600 K": 1e+21, "900 K": 1e+21}, "seebeck_coefficient_at_that_power_factor_microvolt_per_K": {"300 K": 135, "600 K": 136, "900 K": 185}, "gap_of_these_bands_eV": 0.27}, "structure": {"cell": {"a": 5.609, "c": 10.962}, "sites": [["Cd", "8d", 0.1815, 0.25, 0.125], ["O", "4a", 0, 0, 0], ["Se", "4b", 0, 0, 0.5]], "relaxed_in": "r²SCAN", "starting_structure": "a calculated one from the Alexandria database"}, "ground_state": {"method": "r²SCAN", "program": "dft", "energy_above_hull_meV_per_atom": 84, "magnetic_order": "none"}, "notes_on_the_results": {"notes": ["The undoped crystal's own electrons and holes change the coefficient by 10 μV/K or more up to 10¹⁸ per cm³ at 300 K, up to 10¹⁹ at 600 K and up to 10²⁰ at 900 K, and the second set's often at heavier doping and lower temperature too. Those values, of which some even have their sign reversed, hang on the gap, and on giving electrons and holes the same relaxation time. r²SCAN usually makes a gap too narrow. HSE06 gives these bands a gap of 0.81 eV.", "The bands have a gap of 0.27 eV, against a gap of 0.29 eV without spin–orbit coupling.", "Within 0.3 eV of their top, the valence bands have maxima at Γ (one valley) and at Γ (one valley, 0.25 eV lower).", "The highest power factor is sought among the dopings of 10¹⁷ to 10²¹ per cm³ that give the coefficient the carriers' own sign, and leave the Fermi level within 0.5 eV of the gap. At 600 and 900 K it is still rising at one of those limits."]}, "run_times": {"this_property": ["r²SCAN+SOC single point with band energies, 4 runs (8 atoms, 5×5×5 k-mesh): from 12 s (bands at 16 k-points) to 29 s (bands at 72 k-points) on 16 vCPUs (AMD EPYC), summing to 73 s.", "BoltzTraP2, band interpolation and Boltzmann transport (8 atoms, 12 bands, 106 irreducible k-points): 11 s on 4 vCPUs (AMD EPYC).", "BoltzTraP2, band interpolation and search for valleys (8 atoms, 12 bands, 106 irreducible k-points): 9 s on 4 vCPUs (AMD EPYC).", "Together these used 21 vCPU-minutes."]}}